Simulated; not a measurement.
{"formula": "Ag2PbSnF8", "space_group": "P2/m", "property": "band gap", "method": {"name": "HSE06, without phonons or spin–orbit coupling, but for the values that name the coupling", "program": "dft", "known_error": "In our tests on 80 compounds of Cu or Ag, HSE06 missed the measured gap by 0.35 eV on average, and was usually too narrow."}, "notes": ["The change that spin–orbit coupling makes to the gap is from HSE06 made self-consistent with it.", "In our tests on five halides of Tl or Pb, HSE06's gap with the coupling was 0.4 to 1.0 eV narrower than the measured one.", "Coordinates of k are in the reciprocal axes of the conventional cell."], "values": {"band_gap_eV": 3.69, "gap_type": "indirect", "valence_top_at": "Γ", "conduction_bottom_at": "zone-boundary point k = (0, 0.5, 0)", "least_direct_gap_eV": 3.85, "least_direct_gap_at": "zone-boundary point k = (0, 0.5, 0)", "band_gap_with_spin_orbit_eV": 3.59, "least_direct_gap_with_spin_orbit_eV": 3.74}, "structure": {"cell": {"a": 4.304, "b": 7.649, "c": 5.604, "beta": 97.29}, "sites": [["Ag", "2i", 0, 0.2471, 0], ["Pb", "1g", 0.5, 0, 0.5], ["Sn", "1h", 0.5, 0.5, 0.5], ["F", "2m", -0.0177, 0, 0.2557], ["F", "2n", 0.0983, 0.5, 0.2877], ["F", "4o", 0.4043, 0.3014, 0.7106]], "relaxed_in": "r²SCAN", "starting_structure": "a calculated one from the Alexandria database"}, "ground_state": {"method": "r²SCAN", "program": "dft", "energy_above_hull_meV_per_atom": 42, "band_gap_eV": 2.28, "band_gap_with_spin_orbit_eV": 2.18, "magnetic_order": "none"}, "run_times": {"this_property": ["HSE06 single point with band energies (12 atoms, 48 k-points, bands at 6 k-points): 21 s on 16 vCPUs (Intel Xeon).", "HSE06 single point (12 atoms, 24 k-points): 7 s on 16 vCPUs (Intel Xeon).", "HSE06+SOC single point (12 atoms, 24 k-points): 54 s on 16 vCPUs (Intel Xeon).", "Together these used 22 vCPU-minutes."]}}